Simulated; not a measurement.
{"formula": "Cu2GeS3", "space_group": "Cc", "property": "sound speeds, the Debye temperature, and rough estimates of the thermal conductivity", "method": {"name": "Christoffel's equation for sound, starting from the crystal as relaxed in BLYP", "program": "dft", "run_in": "BLYP", "by_quantity": ["Debye temperature, longitudinal speed of sound, transverse speed of sound: BLYP, from the elastic constants"], "in_general": "The elastic constants, from strained cells in the ground state's own method, give the speeds and the Debye temperature. Cahill's model gives the conductivity of a glass, and Slack's formula a rough one for the crystal, with no scattering calculated and the anharmonicity guessed from Poisson's ratio. In our test on 51 measured crystals, with r²SCAN's elastic constants, Slack's was typically off by a factor of 2.6, either way. The ground state's own program gives the stresses. Our own scripts fit the elastic constants to them, and apply the published formulas."}, "values": {"longitudinal_sound_speed_of_a_polycrystal_in_km/s": 4.96, "shear_sound_speed_of_a_polycrystal_in_km/s": 2.77, "Debye_mean_of_the_sound_speeds_in_km/s": 3.06, "highest_sound_speed_in_any_direction_in_km/s": 5.38, "lowest_sound_speed_in_any_direction_in_km/s": 2.23, "acoustic_impedance_of_a_polycrystal_in_MRayl": 20.1, "Debye_temperature_from_the_elastic_constants_in_K": 334, "least_lattice_thermal_conductivity_at_300_K_by_Cahill's_model_in_W/(m_K)": 0.72, "lattice_thermal_conductivity_at_300_K_by_Slack's_formula_in_W/(m_K)": null}, "structure": {"cell": {"a": 6.643, "b": 11.572, "c": 6.697, "beta": 109.25}, "sites": [["Cu", "4a", 0, 0.0834, 0], ["Cu", "4a", 0.0087, 0.2496, 0.4987], ["Ge", "4a", 0.0204, 0.4121, 0.0167], ["S", "4a", 0.3813, 0.0838, 0.1299], ["S", "4a", 0.3843, 0.2482, 0.6275], ["S", "4a", 0.3861, 0.4153, 0.1262]], "relaxed_in": "BLYP", "starting_structure": "a calculated one from the Materials Project"}, "notes_on_the_results": {"notes": ["Sound, from the elastic constants by the DFT code's BLYP: in a polycrystal 4.96 km/s lengthwise and 2.77 in shear, from a bulk modulus of 58.1 GPa, a shear modulus of 31.1 GPa and a density of 4.04 g/cm³. Its acoustic impedance is 20.1 MRayl.", "The three waves' speeds in km/s are 5.27, 2.99 and 2.49 along a; 5.21, 3.21 and 2.23 along b; 5.04, 2.84 and 2.52 along c. Over all directions they range from 2.23 to 5.38.", "Debye temperature: 334 K, from a mean speed of 3.06 km/s, which is over the single crystal's directions and weights the slowest waves most.", "Cahill's model gives 0.72 W/(m K) at 300 K for the conductivity that its lattice would have as a glass, which is roughly the least that it could have.", "In BLYP it is a metal, whose electrons carry and scatter heat, so Slack's estimate is left out."]}, "run_times": {"this_calculation": ["BLYP relaxation in a fixed cell for the elastic constants, 8 runs (12 atoms, 10×10×10 k-mesh): from 2.0 min to 4.3 min (both of those: 6 steps) on 16 vCPUs, summing to 26 min."]}}